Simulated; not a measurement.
{"formula": "CsSrAs", "space_group": "Pnma", "property": "band gap", "method": {"name": "HSE06, without phonons or spin–orbit coupling, but for the values that name the coupling", "program": "dft", "known_error": "In our tests on 150 semiconductors to which it gave 1 to 4 eV, HSE06 missed the measured gap by 0.3 eV on average, and was up to about 1 eV too narrow in ionic ones."}, "notes": ["Coordinates of k are in the reciprocal axes of the conventional cell."], "values": {"band_gap_eV": 2.23, "gap_type": "indirect", "valence_top_at": "zone-boundary point k = (0, 0.5, 0)", "conduction_bottom_at": "Γ", "least_direct_gap_eV": 2.27, "least_direct_gap_at": "Γ", "band_gap_with_spin_orbit_eV": 2.2}, "structure": {"cell": {"a": 9.372, "b": 5.366, "c": 8.788}, "sites": [["Cs", "4c", 0.0082, 0.25, 0.156], ["Sr", "4c", 0.1472, 0.25, 0.5798], ["As", "4c", 0.3138, 0.25, 0.8907]], "relaxed_in": "r²SCAN+rVV10", "starting_structure": "a calculated one from the Alexandria database"}, "ground_state": {"method": "r²SCAN+rVV10", "program": "dft", "energy_above_hull_meV_per_atom": 10, "band_gap_eV": 1.88, "magnetic_order": "none"}, "notes_on_the_results": {"notes": ["The gap with spin–orbit coupling is HSE06's, less the 0.03 eV that the coupling takes from the gap in r²SCAN on this structure.", "The remaining notes are on the crystal's structure and ground state.", "The crystal lies 10 meV per atom above another structure of this formula, one from OQMD in space group P4/nmm."]}, "run_times": {"this_property": ["HSE06 single point with band energies (12 atoms, 45 k-points, bands at 8 k-points): 48 s on 16 vCPUs (Intel Xeon).", "r²SCAN single point, 2 runs (12 atoms): 17 s (24 k-points) and 25 s (90 k-points) on 4 vCPUs (Intel Xeon).", "r²SCAN single point with band energies, 2 runs (12 atoms, 24 k-points): 17 s (bands at 8 k-points) and 31 s (bands at 36 k-points) on 4 vCPUs (Intel Xeon).", "r²SCAN+SOC single point with band energies (12 atoms, 24 k-points, with a search for the band edges over many further k-points): 18 s on 16 vCPUs (Intel Xeon).", "Together these used 24 vCPU-minutes.", "Of these, the runs added for a study of the band edges with spin–orbit coupling (methods run: r²SCAN, r²SCAN+SOC) used 11 vCPU-minutes.", "A calculation may also rest on runs that weren't added for it."]}}